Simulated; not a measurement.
{"reaction": "[Co(C₂H₄NO₂)(H₂O)₄]²⁺ + e⁻ ⇌ [Co(C₂H₄NO₂)(H₂O)₄]⁺", "what": "Reduction of Co(III) with 1 × glycinate, at a net charge of +2, to Co(II), with no proton", "ligand": {"name": "glycinate", "as_a_neutral_molecule": "C₂H₅NO₂", "SMILES_without_its_movable_protons,_and_with_its_donors_numbered": "[NH2:1]CC([O-:2])=[O:3]"}, "about": "An equilibrium in water at 25 °C and infinite dilution, of the sort that decides what wet etches, cleans and polishes dissolve and keep in solution. A complex here has one central atom, and is given in its lowest form found, with whatever number of bound waters that has. Ions and ligands are crossed to fill series, so many of these species would really precipitate, polymerise or react further, or form too slowly to be seen, and none of that is considered.", "series": ["Reduction of M(III) with 1 × glycinate, at a net charge of +2, to M(II), with no proton", "Reduction of Co(III) with 1 × L, at a net charge of +2, to Co(II), with no proton", "Reduction of Co(III) with n × glycinate, at a net charge of +3 − n, to Co(II), with no proton", "Reduction of Co(III) with 1 × glycinate, at a net charge of q, to Co(II), with no proton"], "method": {"solvent": "There are two models of the water, both inside a continuum. The fuller one gives each solute 12 explicit outer waters, beyond any that are bound to its centre. The other has no outer waters. The continuum has no hydrogen bonds, and hydrates small or highly charged ions too weakly, so without outer waters a reaction that neutralises charge is often too favourable by many powers of ten.", "structures": "The learned potential OrbMol-v2, with a cheap continuum and corrections from DFT, searched the number of bound waters, the donors, the protons' places, the shape and the conformation. The lowest forms were then relaxed in B3LYP-D4 by PySCF, in C-PCM water with SMD's radii, with def2-SVP on H to F, def2-TZVP on heavier atoms (less the main groups' f functions), and diffuse functions on N, chalcogens and halogens. They were ranked by their free energy in ωB97M-V, the main method, less 8 kJ/mol for each bound water, which is our estimate of its gain from outer waters. The lowest was given outer waters, as were any close second and any likely form with one or two more bound waters, which may last only among outer ones. The lowest of those was then taken, by that method and the potential's vibrations, or by DFT's own where those were in doubt. It's used in every method. The model with no outer waters uses the form from which that cluster was begun, which needn't be its own lowest. Except under its clusters, a species is described below as it is with no outer waters.", "outer_waters": "The learned potential searched about 250 arrangements of the outer waters on that form, and B3LYP-D4 relaxed the whole of the likeliest cluster in which the solute keeps its protons and ligands. Its vibrations are from one-sided differences of DFT's forces, less the potential's estimate of their anharmonic error. A solute X has the chemical potential of X(H₂O)₁₂, less that of (H₂O)₁₂ at a twelfth of the liquid's concentration. One minimum so stands for the liquid's many arrangements. Bound waters may come off as it relaxes, which leaves more than 12 outer ones, and those further ones are subtracted at water's own chemical potential. The solute's conformation isn't searched again among the waters, so it may keep an inner hydrogen bond that they would really open. A free ligand, or an ion with only water's ligands, usually has the mean of two or three independent searches. Any CCSD(T) value with outer waters is ωB97M-V's, plus what CCSD(T) changes in the reaction without them, in which each proton is for this counted as H₃O⁺ less H₂O. There is none if a species has another form among the waters.", "free_energies": "All methods share the terms for nuclear motion: a rigid rotor with B3LYP-D4's unscaled harmonic vibrations, from differences of its forces, with Grimme's free-rotor entropy for modes under about 100 cm⁻¹. Small imaginary wavenumbers, which waters' nearly free turns often give, count as real. The terms include the spin's multiplicity and the symmetry number, which for a complex and its clusters is that of its donors on the nearest ideal polyhedron, halved if it's chiral and its ligand isn't. A linear complex has the whole molecule's, if that is larger. Other forms, conformers and orbital degeneracy aren't counted. Solutes are at 1 mol/L, and water is the pure liquid.", "stand_ins": "So it searched again, with a closed-shell element standing in for the centre, for the forms of [Co(C₂H₄NO₂)(H₂O)₄]²⁺. DFT relaxed both results with the real element, and the second was taken if it was clearly lower or a new form.", "energies": "Final energies are single points by PySCF, in the def2-TZVPD basis with density fitting, in SMD's continuum of water at 25 °C, with SMD18's radii for Br and I and at least 2 Å for each metal. Elements past Kr have def2's scalar-relativistic core potentials, and there is no other relativity, no spin–orbit coupling and no counterpoise correction. The second continuum is C-PCM, with 1.2 times the van der Waals radii (1.32 Å for H, and at least 2.4 Å for metals) and no surface tensions. The values in a vacuum are on the same structures. There most ions with two or more negative charges don't bind their last electrons, which only the basis holds in. Open shells are unrestricted. Several fillings of the centre's open shell were tried where its levels lie close. ", "water": "With outer waters, a water molecule's chemical potential is the step from (H₂O)₁₂ to (H₂O)₁₃, by the means of about 16 searches of each. Without them, it's that of one molecule in the continuum, at 55.34 mol/L.", "protons": "With outer waters, the proton's chemical potential is calculated, as the step from (H₂O)₁₂ to H⁺(H₂O)₁₂. Without them it isn't calculated: its hydration free energy is −1112.5 kJ/mol, which Tissandier and colleagues derived from measurements (as given by Kelly, Cramer and Truhlar, J. Phys. Chem. B 111, 408).", "electrons": "The electron is at the standard hydrogen electrode, with H₂ gas at 1 bar calculated in the same method.", "properties": "Charges, spins and Wiberg's bond orders are of ωB97M-V's orbitals in SMD, in intrinsic atomic orbitals that are built on the free atoms' Hartree–Fock orbitals. The frontier levels are that calculation's too, where the lowest empty one is often a diffuse state, and the dipole is about the centre of mass.", "tests": "Of 464 species that were searched again with twice the starts, 13 came out over 14 kJ/mol lower with outer waters, which is 2.5 powers of ten in a constant, and 13 as much higher. The largest fall was 25 kJ/mol. Of 925 searches of outer waters on ions that had several, 1 ended over 25 kJ/mol above their middle one, or the lower of two. Such a stray is left out, but wouldn't be noticed in a complex with a ligand, which nearly always has only one. In 189 reactions with no outer waters, ωB97M-V/def2-QZVPPD was 2.9 kJ/mol from the main method on average (4.2% of their free energies' mean size). In 189 reactions with no outer waters, ωB97M-V by Psi4 was 0.9 kJ/mol from the main method on average (1.3% of their free energies' mean size).", "runs": "The runs below include those on rival forms, whose warnings needn't apply to the forms that are used."}, "results": [{"model": "with 12 outer waters", "equation": "[Co(C₂H₄NO₂)(H₂O)₄]²⁺ + e⁻ ⇌ [Co(C₂H₄NO₂)(H₂O)₄]⁺", "known_error": "Against 76 potentials that were measured, or follow from measured constants, ωB97M-V's values with 12 outer waters were 0.20 V off on average (34% of their mean size), with a mean error of +0.12. The other methods' average misses were: PBE0-D3(BJ) 0.19, r²SCAN-D4 0.31, CCSD(T) 0.08 (on 12). Between like-charged cases that differ only in the ion or the ligand, the 104 changes were off by 35% of their measured mean size, and 96% of the 83 of 0.2 V or more had the right sign. Within one oxidation state, the 46 changes were off by 14% of their measured mean size, and 100% of the 35 of 0.2 V or more had the right sign. The check of ωB97M-V, whose marks were 0.3 V, 50% and 85%, was passed. For the 13 with this case's charges, the mean error was +0.08, with a standard deviation of 0.17. For the 7 with this ion, the mean error was +0.07, with a standard deviation of 0.13. Too few have this ligand to give an error for those.", "scatter": "Independent searches of one solute's outer waters scatter by about 6 kJ/mol, which here is a standard deviation of about 0.08 in the value.", "standard potential against the hydrogen electrode, in V": {"ωB97M-V": 1.15, "PBE0-D3(BJ)": 1.39, "r²SCAN-D4": 0.39}, "agreement": "The 3 methods agree in sign, and span 1.00, or 87% of ωB97M-V's value. They share the structures and the model of the water, whose errors aren't in that spread."}, {"model": "with no outer waters", "equation": "[Co(C₂H₄NO₂)(H₂O)₄]²⁺ + e⁻ ⇌ [Co(C₂H₄NO₂)(H₂O)₄]⁺", "known_error": "Against 76 potentials that were measured, or follow from measured constants, ωB97M-V's values with no outer waters were 0.47 V off on average (83% of their mean size), with a mean error of +0.43. The other methods' average misses were: PBE0-D3(BJ) 0.36, r²SCAN-D4 0.27, LC-ωPBE-D3(BJ) 0.44, CCSD(T) 0.29 (on 12). Between like-charged cases that differ only in the ion or the ligand, the 104 changes were off by 29% of their measured mean size, and 99% of the 83 of 0.2 V or more had the right sign. Within one oxidation state, the 46 changes were off by 18% of their measured mean size, and 100% of the 35 of 0.2 V or more had the right sign. The check of ωB97M-V, whose marks were 0.3 V, 50% and 85%, was missed. For the 13 with this case's charges, the mean error was +0.54, with a standard deviation of 0.17. For the 7 with this ion, the mean error was +0.54, with a standard deviation of 0.31. Too few have this ligand to give an error for those.", "standard potential against the hydrogen electrode, in V": {"ωB97M-V": 1.87, "PBE0-D3(BJ)": 1.85, "r²SCAN-D4": 0.97, "LC-ωPBE-D3(BJ)": 1.67}, "agreement": "The 4 methods agree in sign, and span 0.90, or 48% of ωB97M-V's value. They share the structures and the model of the water, whose errors aren't in that spread.", "in_another_continuum": {"ωB97M-V in C-PCM": 2.22}}], "free_energy's_parts_kJ_per_mol, with H₂ as the reductant": {"ωB97M-V energy in a vacuum": 375.0, "ωB97M-V SMD solvation": 612.6, "the protons' cited hydration": -1112.5, "B3LYP-D4 nuclear motion, with spin and symmetry": -55.5, "total with no outer waters": -180.5, "ωB97M-V change to the model with outer waters": 69.6, "total with 12 outer waters": -110.9}, "species": [{"species": "[Co(C₂H₄NO₂)(H₂O)₄]²⁺", "spin": "singlet", "spins_tried": ["singlet", "quintet"], "coordination_number": 6, "shape": "octahedral", "opposite_each_other": ["H₂O and H₂O", "H₂O and amine N of C₂H₄NO₂", "H₂O and carboxyl O of C₂H₄NO₂"], "bonds_to_the_centre": [{"donor": "carboxyl O of C₂H₄NO₂", "B3LYP-D4_lengths_Å": [1.858], "ωB97M-V_bond_orders": [0.48]}, {"donor": "amine N of C₂H₄NO₂", "B3LYP-D4_lengths_Å": [1.916], "ωB97M-V_bond_orders": [0.51]}, {"donor": "H₂O", "B3LYP-D4_lengths_Å": [1.925, 1.927, 1.955, 1.965], "ωB97M-V_bond_orders": [0.34, 0.34, 0.28, 0.27]}], "ωB97M-V_charges_e": {"Co": 1.45, "C₂H₄NO₂": -0.27, "H₂O, on average": 0.21}, "most_positive_proton": {"on": "O", "ωB97M-V_charge_e": 0.455, "B3LYP-D4_bond_length_Å": 0.975}, "ωB97M-V_levels_eV": {"highest filled": -10.754, "lowest empty": -0.833}, "ωB97M-V_dipole_D": 16.89, "ωB97M-V_SMD_solvation_energy_kJ_per_mol": -1035.8, "B3LYP-D4_zero_point_energy_kJ_per_mol": 464.1, "symmetry_number": 1, "searched": {"relaxations by the learned potential": 528, "constitutions ranked by DFT": 61, "forms that DFT began to relax": 26}, "other_forms": [{"form": "[Co(C₂H₄NO₂)(H₂O)₄]²⁺", "spin": "singlet", "shape": "octahedral", "donors": {"amine N of C₂H₄NO₂": 1, "carboxyl O of C₂H₄NO₂": 1, "H₂O": 4}, "free_energy_above_it_with_no_outer_waters_kJ_per_mol": {"ωB97M-V": -0.6, "PBE0-D3(BJ)": -0.6, "r²SCAN-D4": -0.8, "LC-ωPBE-D3(BJ)": -0.6}}, {"form": "[Co(C₂H₄NO₂)(H₂O)₅]²⁺", "spin": "quintet", "shape": "octahedral", "donors": {"carboxyl O of C₂H₄NO₂": 1, "H₂O": 5}, "free_energy_above_it_with_no_outer_waters_kJ_per_mol": {"ωB97M-V": 46.3, "PBE0-D3(BJ)": 18.5, "r²SCAN-D4": 80.8, "LC-ωPBE-D3(BJ)": 64.0}}], "B3LYP-D4_harmonic_wavenumbers_cm⁻¹": "70 84 89 127 140 155 178 211 213 231 237 245 252 285 346 390 431 452 470 495 514 550 604 611 615 624 650 738 774 798 811 820 845 929 963 1056 1169 1179 1309 1324 1362 1416 1573 1588 1591 1603 1616 1710 3095 3161 3461 3532 3692 3698 3705 3709 3766 3768 3774 3777", "B3LYP-D4_atoms_Å": "Co 0.000 0.000 0.000; N 0.837 -0.283 1.700; C 2.153 0.396 1.727; C 2.582 0.745 0.312; O 1.643 0.632 -0.593; O 3.711 1.132 0.042; H 0.942 -1.294 1.834; H 0.223 0.065 2.443; H 2.069 1.336 2.291; H 2.912 -0.234 2.210; O -1.729 -0.643 0.647; O -0.842 0.319 -1.747; O -0.493 1.770 0.580; O 0.515 -1.780 -0.524; H -2.382 -0.696 -0.075; H 1.243 -1.773 -1.173; H -1.445 1.957 0.485; H -0.758 1.242 -2.049; H -0.475 -0.227 -2.465; H -0.206 -2.303 -0.921; H -0.024 2.472 0.093; H -1.721 -1.525 1.062", "its_clusters_with_outer_waters": [{"hydrogen_bonds_given_to_the_outer_waters": 9, "hydrogen_bonds_taken_from_them": 2, "ωB97M-V_charge_on_them_e": 0.66, "B3LYP-D4_bonds_to_the_centre_Å": {"carboxyl O of C₂H₄NO₂": [1.878], "amine N of C₂H₄NO₂": [1.925], "H₂O": [1.906, 1.921, 1.945, 1.969]}, "ωB97M-V_chemical_potential_less_that_with_no_outer_waters_kJ_per_mol": -77.2}], "the_first_cluster's_B3LYP-D4_atoms_Å": "Co 0.000 0.000 0.000; N 0.625 -0.553 1.735; C 1.927 0.087 2.014; C 2.549 0.559 0.712; O 1.741 0.638 -0.293; O 3.744 0.867 0.630; H 0.720 -1.582 1.736; H -0.068 -0.299 2.443; H 1.781 0.973 2.648; H 2.607 -0.602 2.533; O -1.777 -0.689 0.389; O -0.529 0.606 -1.797; O -0.550 1.668 0.777; O 0.527 -1.689 -0.708; H -2.365 -0.639 -0.407; H 1.370 -1.672 -1.238; H -1.454 1.930 0.438; H -0.221 1.539 -1.969; H -0.070 0.082 -2.511; H -0.179 -2.144 -1.255; H 0.067 2.434 0.570; H -1.756 -1.659 0.638; O -2.989 2.292 -0.104; H -3.278 1.556 -0.668; H -2.997 3.067 -0.689; O 2.603 1.598 -3.701; H 3.306 1.221 -3.113; H 3.065 1.987 -4.458; O -1.457 -2.982 -1.894; H -2.107 -2.271 -2.074; H -1.708 -3.318 -1.008; O 4.345 0.353 -2.006; H 4.238 0.637 -1.065; H 5.298 0.322 -2.174; O 0.866 -0.512 -3.814; H 0.424 -0.661 -4.663; H 1.473 0.258 -3.951; O 2.855 -3.936 -0.298; H 2.813 -3.296 -1.040; H 2.790 -4.809 -0.715; O -3.014 -0.606 -2.014; H -2.352 0.054 -2.300; H -3.877 -0.296 -2.325; O -1.622 -3.295 0.908; H -2.213 -3.708 1.555; H -0.698 -3.462 1.227; O 0.989 -3.483 1.679; H 1.645 -3.677 0.963; H 1.260 -4.016 2.441; O 1.058 3.668 0.152; H 0.690 4.542 0.352; H 0.967 3.558 -0.826; O 2.709 -1.884 -2.248; H 2.146 -1.606 -3.002; H 3.355 -1.146 -2.138; O 0.608 2.952 -2.435; H 0.166 3.553 -3.053; H 1.374 2.561 -2.929"}, {"species": "[Co(C₂H₄NO₂)(H₂O)₄]⁺", "spin": "quartet", "spins_tried": ["quartet"], "ωB97M-V_⟨S²⟩": 3.755, "coordination_number": 6, "shape": "octahedral", "opposite_each_other": ["H₂O and H₂O", "H₂O and amine N of C₂H₄NO₂", "H₂O and carboxyl O of C₂H₄NO₂"], "bonds_to_the_centre": [{"donor": "carboxyl O of C₂H₄NO₂", "B3LYP-D4_lengths_Å": [2.068], "ωB97M-V_bond_orders": [0.2]}, {"donor": "amine N of C₂H₄NO₂", "B3LYP-D4_lengths_Å": [2.127], "ωB97M-V_bond_orders": [0.21]}, {"donor": "H₂O", "B3LYP-D4_lengths_Å": [2.133, 2.152, 2.154, 2.162], "ωB97M-V_bond_orders": [0.15, 0.15, 0.14, 0.14]}], "ωB97M-V_charges_e": {"Co": 1.41, "C₂H₄NO₂": -0.74, "H₂O, on average": 0.08}, "ωB97M-V_spin_on_the_centre": 2.78, "most_positive_proton": {"on": "O", "ωB97M-V_charge_e": 0.434, "B3LYP-D4_bond_length_Å": 0.971}, "ωB97M-V_levels_eV": {"highest filled": -9.597, "lowest empty": 0.492}, "ωB97M-V_dipole_D": 17.6, "ωB97M-V_SMD_solvation_energy_kJ_per_mol": -423.2, "B3LYP-D4_zero_point_energy_kJ_per_mol": 440.0, "symmetry_number": 1, "searched": {"relaxations by the learned potential": 704, "constitutions ranked by DFT": 112, "forms that DFT began to relax": 20}, "other_forms": [{"form": "[Co(C₂H₄NO₂)(H₂O)₃]⁺", "spin": "quartet", "shape": "trigonal bipyramidal", "donors": {"amine N of C₂H₄NO₂": 1, "carboxyl O of C₂H₄NO₂": 1, "H₂O": 3}, "free_energy_above_it_with_no_outer_waters_kJ_per_mol": {"ωB97M-V": 18.1, "PBE0-D3(BJ)": 13.0, "r²SCAN-D4": 17.6, "LC-ωPBE-D3(BJ)": 11.8}}, {"form": "[Co(C₂H₄NO₂)(H₂O)₅]⁺", "spin": "quartet", "shape": "octahedral", "donors": {"carboxyl O of C₂H₄NO₂": 1, "H₂O": 5}, "free_energy_above_it_with_no_outer_waters_kJ_per_mol": {"ωB97M-V": 40.9, "PBE0-D3(BJ)": 40.3, "r²SCAN-D4": 34.5, "LC-ωPBE-D3(BJ)": 48.9}}], "B3LYP-D4_harmonic_wavenumbers_cm⁻¹": "51i 57 66 82 100 112 123 126 134 142 146 149 155 178 219 240 268 293 307 326 370 383 389 400 420 499 522 540 546 575 582 599 721 910 938 1057 1076 1159 1312 1353 1398 1436 1579 1583 1584 1589 1591 1618 3064 3120 3487 3557 3751 3752 3752 3753 3827 3828 3828 3830", "B3LYP-D4_atoms_Å": "Co 0.000 0.000 0.000; N 0.392 -0.763 -1.946; C 0.471 0.374 -2.879; C -0.330 1.582 -2.381; O -0.661 1.590 -1.145; O -0.587 2.499 -3.184; H -0.385 -1.376 -2.202; H 1.237 -1.334 -2.007; H 1.519 0.705 -2.950; H 0.139 0.112 -3.894; O 0.606 -1.736 1.081; O -2.012 -0.763 0.062; O -0.416 0.930 1.898; O 2.003 0.802 0.139; H 1.544 -1.976 1.007; H 0.413 -1.730 2.032; H -2.417 -0.806 0.943; H -2.634 -0.254 -0.483; H -1.144 1.572 1.882; H 0.335 1.406 2.289; H 2.596 0.358 0.766; H 2.514 0.888 -0.683", "its_clusters_with_outer_waters": [{"hydrogen_bonds_given_to_the_outer_waters": 10, "hydrogen_bonds_taken_from_them": 5, "ωB97M-V_charge_on_them_e": 0.24, "B3LYP-D4_bonds_to_the_centre_Å": {"carboxyl O of C₂H₄NO₂": [2.103], "amine N of C₂H₄NO₂": [2.133], "H₂O": [2.136, 2.143, 2.186, 2.201]}, "ωB97M-V_chemical_potential_less_that_with_no_outer_waters_kJ_per_mol": -14.7}], "the_first_cluster's_B3LYP-D4_atoms_Å": "Co 0.000 0.000 0.000; N 0.360 -1.085 -1.801; C 0.721 -0.135 -2.862; C 0.169 1.264 -2.598; O -0.363 1.472 -1.457; O 0.287 2.133 -3.488; H -0.499 -1.578 -2.053; H 1.081 -1.804 -1.707; H 1.815 -0.035 -2.910; H 0.382 -0.463 -3.857; O 0.412 -1.473 1.491; O -2.094 -0.420 0.177; O -0.221 1.531 1.545; O 2.152 0.454 -0.080; H 1.368 -1.728 1.444; H 0.237 -1.098 2.386; H -2.357 -0.811 1.054; H -2.681 0.373 0.056; H -0.817 2.225 1.172; H 0.648 1.995 1.641; H 2.654 -0.303 0.289; H 2.367 1.245 0.459; O 0.949 4.886 0.006; H 1.182 5.799 0.232; H 0.958 4.842 -0.988; O -1.125 -3.736 1.820; H -0.759 -4.298 2.520; H -0.488 -2.989 1.718; O -1.467 3.441 -0.009; H -0.796 4.142 0.128; H -1.065 2.860 -0.702; O -2.764 -1.543 2.559; H -2.352 -2.419 2.404; H -2.105 -1.069 3.111; O 2.158 2.833 1.335; H 2.715 3.158 2.058; H 1.821 3.633 0.856; O -0.614 -0.137 3.648; H -0.262 0.127 4.510; H -0.537 0.649 3.055; O -0.692 -4.376 -0.856; H -0.853 -4.302 0.111; H -1.302 -3.702 -1.236; O -3.681 1.767 -0.101; H -4.329 1.825 0.618; H -3.063 2.514 0.048; O 2.929 -2.080 0.798; H 3.613 -2.503 1.336; H 2.660 -2.740 0.107; O 0.835 4.678 -2.696; H 0.133 5.259 -3.029; H 0.563 3.764 -2.970; O 1.922 -3.670 -1.145; H 2.401 -4.416 -1.535; H 0.979 -3.972 -1.044; O -2.451 -2.381 -1.730; H -2.460 -1.681 -1.034; H -3.373 -2.655 -1.841"}], "run_times": ["a search by a learned potential (OrbMol-v2, with a cheap continuum), with single points and forces by B3LYP-D4 in C-PCM water in PySCF, 4 runs (25 to 28 atoms): 866 to 2,689 s each on 8 vCPUs (AMD EPYC).", "relaxation of the likeliest forms by B3LYP-D4 in C-PCM water, in PySCF, 2 runs (25 atoms): 1,159 to 1,232 s each on 8 vCPUs (AMD EPYC, Intel Xeon).", "a search by a learned potential (OrbMol-v2, with a cheap continuum and a closed-shell stand-in for the centre), with single points and forces by B3LYP-D4 in C-PCM water in PySCF (25 atoms): 2,175 s on 8 vCPUs (AMD EPYC).", "relaxation of the likeliest forms by B3LYP-D4 in C-PCM water, in PySCF, 4 runs (25 atoms): 658 to 2,810 s each on 16 vCPUs (AMD EPYC, Intel Xeon).", "a search by a learned potential (OrbMol-v2, with a cheap continuum), with single points by B3LYP-D4 in C-PCM water in PySCF, 3 runs (3 to 25 atoms): 18 to 1,016 s each on 8 vCPUs (AMD EPYC).", "relaxation of the likeliest forms by B3LYP-D4 in C-PCM water, in PySCF (3 atoms): 17 s on 4 vCPUs (AMD EPYC).", "vibrations by B3LYP-D4 in C-PCM water, in PySCF, 2 runs (2 to 3 atoms): 5 to 7 s each on 4 vCPUs (AMD EPYC).", "def2-TZVPD single points in PySCF, in four functionals in SMD water, and in ωB97M-V also in C-PCM and a vacuum, 15 runs (2 to 25 atoms): 5 to 1,483 s each on 4 vCPUs (AMD EPYC, Intel Xeon).", "vibrations by B3LYP-D4 in C-PCM water, in PySCF, 6 runs (19 to 25 atoms): 388 to 1,142 s each on 16 vCPUs (AMD EPYC, Intel Xeon).", "a search of outer waters by a learned potential (OrbMol-v2, with a cheap continuum), 3 runs (58 atoms): 759 to 1,354 s each on 32 vCPUs (AMD EPYC, Intel Xeon).", "relaxation with outer waters by B3LYP-D4 in C-PCM water, in PySCF, 2 runs (58 atoms): 1,520 to 1,536 s each on 16 vCPUs (AMD EPYC).", "def2-TZVPD single points in PySCF, in three functionals in SMD water, 3 runs (58 atoms): 896 to 1,269 s each on 32 vCPUs (AMD EPYC).", "vibrations with outer waters by B3LYP-D4 in C-PCM water, in PySCF, 7 runs (58 atoms): 1,848 to 2,611 s each on 32 vCPUs (AMD EPYC, Intel Xeon).", "relaxation with outer waters by B3LYP-D4 in C-PCM water, in PySCF (58 atoms): 1,588 s on 32 vCPUs (AMD EPYC).", "relaxation by B3LYP-D4 in C-PCM water, in PySCF (2 atoms): 17 s on 4 vCPUs (AMD EPYC)."]}